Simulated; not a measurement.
{"property": "formation energy and charge levels of a defect in a 2D semiconductor or insulator", "host": "monolayer HfS₂ (1T)", "formula": "HfS2", "defect": "Nb on a site of S", "symbol": "Nb_S", "series": ["Atoms on a site of S, in monolayer HfS₂, with what is put in changing", "Monolayers with Nb on the site of an anion, with the host changing"], "method": "Plane-wave PAW DFT in our DFT code, on a free-standing monolayer that repeats only in its plane, with no symmetry and no vibrations. r²SCAN+rVV10 made 110 rough relaxations in a cell of 36 sites at one k-point, from different sites, remade bonds, random moves and net spins, and from the lowest neutral shapes among 120 relaxations in a learned potential. The search had no starts from the learned potential PET-MAD. In 3,051 other cases its starts gave a neutral form over 0.1 eV (4% of a typical gap) below the other first starts' in 1.0%, and such a form of another defect in 2.4%. That test covered only neutral states. r²SCAN+rVV10 relaxed the lowest few at each charge in the main cell of 108 sites at Γ, and HSE06, which has no dispersion here, relaxed the lowest few of those, and each charge's shape at the next. r²SCAN+rVV10 also tried HSE06's lowest. rev-vdW-DF2 relaxed only r²SCAN+rVV10's lowest, or failing that HSE06's. Each of these three functionals has its own lattice, which is held. Forces were brought under 0.025 eV/Å. The charges from −2 to +2 were tried. The screened hybrid is a single point on HSE06's structure. It is r²SCAN with a share of exact exchange that follows the sheet's calculated screening, from 10% at short range to 100% at long range. Spin–orbit coupling is only in the values that name it, which are single points with any moment along the normal. Each listed charge's lowest state in the main cell was tested by our DFT code's search for lower electronic states. A charged cell is corrected to a lone defect by our own form of the dielectric-slab correction (after Komsa and others, Phys. Rev. X 4, 031044), with r²SCAN+rVV10's static polarisabilities and the far atoms' potentials.", "lab_check_and_known_error": "This kind missed its lab check for levels, sites and ionisation energies, and passed it for the type of doping. The levels were measured by tunnelling in Mo and W dichalcogenides on substrates, while these sheets are free, and are themselves uncertain by 0.1 to 0.35 eV. With spin–orbit shifts added, HSE06's one-electron levels missed 21 measured depths by 0.30 eV on average (14% of the gap, against a mark of 10%), mostly by being shallower, and ordered 87% of clearly different pairs rightly. Its charge transition levels missed 12 by 0.29 eV (15%), the screened hybrid's by 0.27 (14%), and both ordered only 55% rightly. HSE06 had the measured type of doping in 24 of 26 cases, and the site, shape or spin in 10 of 14, some of them measured on thicker crystals, and two hosts' ionisation energies missed by 3% on average. Before doubtful measurements were set aside those were 25 of 29, 10 of 15 and, for three hosts, 6%. No formation energy was checked against a measurement. In r²SCAN+rVV10, and mostly in Mo and W dichalcogenides, a cell about twice as large moved formation energies and levels by 0.02 eV on average (under 1% of the mean energy or gap), though a shallow carrier's can move by 0.2. In that functional VASP repeated 49 formation energies to 0.02 eV on average (0.7% of their mean size), and 99 levels to under 0.01 eV (0.3% of the gap). In 59 cases from across this kind, a search with three times the starts found an HSE06 state that was over 0.1 eV lower (4% of a typical gap) at 10 of 195 charges, by up to 0.85 eV, though at none in a Mo or W dichalcogenide.", "definitions": "A defect counts as named while its guests stay near their sites and no other atom leaves its own by most of a bond. Other defects of the same atoms, such as swaps, weren't searched in full. Charge transition levels are thermodynamic, between the lowest shapes and spins found at each charge, and include the weakly screened energy of charging a sheet in vacuum. Of the band gaps, only the screened hybrid's and G₀W₀'s have that energy too, so a level just beyond another method's edge (a negative depth) can be inside a free sheet's gap. The screened hybrid's depths can be a few tenths of an eV too large, as its gap is mostly wider than G₀W₀'s and lacks spin–orbit coupling. A substrate or a dielectric would narrow the gap, and make donors and acceptors shallower. A carrier spreads over the cell if its mean weight on the outer half of the atoms is over 60% of that on all. A charge that is only such a carrier isn't counted, and a method that doesn't hold a charge has no value for its levels. A defect that is positive at mid-gap acts as a donor, and one that is negative as an acceptor, while a neutral one may still be a deep trap. There two charges are given where a level lies within 0.1 eV, and a neutral defect's spread carrier counts as given up. The screening length is 2π times the in-plane polarisability. One-electron levels are Kohn–Sham eigenvalues above that method's valence band, aligned by the far atoms with no charge correction. They're among the ten bands on either side of the last filled one, less those that spread over the cell. Without spin or spin–orbit coupling each holds two electrons. HSE06's solid reservoirs have r²SCAN+rVV10's cells, which are scaled to its own minimum unless they hold layers, chains or molecules. In a limit that is rich in one of the host's elements, the monolayer sets the other's, and no further compound is considered. A method in which the monolayer is unstable against its elements has no such limits. Heights count from the bent sheet, and nearest atoms are in Å from the defect's middle, with z along the normal. Moments are Hirshfeld's. A small v is a vacancy.", "notes": ["Nb_S(+2) has another spin within 0.05 eV in HSE06, so its spin is undecided.", "Nb_S(+1) is counted, in r²SCAN+rVV10 and the runs that start from it, with a net spin of 2 μB and another shape. There: One Nb lies 0.53 Å outwards and 1.34 Å sideways from a site of S, with 2 S at 2.45 Å and 3 Hf at 2.92 (×2) and 3.52 Å. From it, that site's other neighbours are 1 Hf at 4.09 Å. The sheet bends by 0.4 Å across the cell.", "Nb_S(+1) has another spin within 0.05 eV in HSE06, so its spin is undecided.", "At the charge -2, r²SCAN+rVV10 didn't hold a further electron at the defect.", "The charge +3 wasn't tried, and may be stable too."], "host_values": {"lattice_constants_Å": {"HSE06": [3.649], "r²SCAN+rVV10": [3.633], "rev-vdW-DF2": [3.629]}, "bonds_in_HSE06_Å": {"Hf–S": [2.55]}, "band_gap_eV": {"HSE06": 2.18, "screened hybrid": 3.05, "r²SCAN+rVV10": 1.63, "rev-vdW-DF2": 1.22, "r²SCAN+rVV10 with spin–orbit coupling": 1.56, "G₀W₀ from r²SCAN, on HSE06's structure": 3.04}, "valence_band_from_the_vacuum_eV": {"HSE06": -7.06, "screened hybrid": -7.5, "r²SCAN+rVV10": -6.71, "rev-vdW-DF2": -6.52, "r²SCAN+rVV10 with spin–orbit coupling": -6.64}, "static_screening_length_in_r²SCAN+rVV10_Å": 101.8, "carriers_trapped_by_the_perfect_sheet": {"about": "In the same cells and methods, the sheet with no defect was searched for a pair of holes or of electrons that traps itself, from joined atoms and broken bonds, and in HSE06 for a single carrier, from a few distortions. A positive depth means that they are lower trapped than in the band, and a negative one that the state is metastable. No barrier to trapping was calculated, and none of this was checked against a measurement.", "states": [{"carriers": "two holes", "structure_in_HSE06": "Of the host's atoms, these have drawn together: S–S from 3.65 to 2.09 Å. Of the host's atoms, these have drawn apart: Hf–S from 2.55 to 3.66 Å (×2). The sheet bends by 0.2 Å across the cell.", "transition": "(+2/0)", "above_the_valence_band_eV": {"HSE06": -0.27, "screened hybrid": 0.06, "r²SCAN+rVV10": -0.7}}]}, "formation_energy_eV_per_formula_unit": {"HSE06": -5.32, "r²SCAN+rVV10": -5.21, "rev-vdW-DF2": -4.72}}, "formation_energy_when_neutral_eV": {"from bcc Nb and α-S": {"HSE06": 5.89, "r²SCAN+rVV10": 6.06, "rev-vdW-DF2": 5.6}, "on the two limits": "They are lower bounds, since a guest's own compounds with the host's elements may form first, which can raise them by several eV.", "Hf-rich, with Nb from bcc Nb": {"HSE06": 3.24, "r²SCAN+rVV10": 3.45, "rev-vdW-DF2": 3.24}, "S-rich, with Nb from bcc Nb": {"HSE06": 5.89, "r²SCAN+rVV10": 6.06, "rev-vdW-DF2": 5.6}}, "charge_with_the_Fermi_level_at_mid_gap": {"HSE06": "+2 or +1", "screened hybrid": "+2 or +1", "r²SCAN+rVV10": "+2 or +1", "rev-vdW-DF2": "+1 or 0"}, "charges_stable_within_the_gap": {"HSE06": [2, 1, 0, -1], "screened hybrid": [2, 1, 0, -1]}, "charge_transition_levels": [{"transition": "(+2/+1)", "caution": "Some of these results are doubtful; see the notes after them.", "from_the_vacuum_eV": {"HSE06": -5.9, "screened hybrid": -5.89, "r²SCAN+rVV10": -5.99, "rev-vdW-DF2": -6.07, "r²SCAN+rVV10 with spin–orbit coupling": -5.98}, "above_the_valence_band_eV": {"HSE06": 1.16, "screened hybrid": 1.61, "r²SCAN+rVV10": 0.72, "rev-vdW-DF2": 0.45, "r²SCAN+rVV10 with spin–orbit coupling": 0.66}, "below_the_conduction_band_eV": {"HSE06": 1.03, "screened hybrid": 1.45, "r²SCAN+rVV10": 0.9, "rev-vdW-DF2": 0.77, "r²SCAN+rVV10 with spin–orbit coupling": 0.9}, "notes_on_the_results": {"caution": ["At the charge +1, r²SCAN+rVV10 has another shape or spin than HSE06, and rev-vdW-DF2 starts from that."]}}, {"transition": "(+1/0)", "caution": "Some of these results are doubtful; see the notes after them.", "from_the_vacuum_eV": {"HSE06": -5.5, "screened hybrid": -5.57, "r²SCAN+rVV10": -5.59, "rev-vdW-DF2": -5.86, "r²SCAN+rVV10 with spin–orbit coupling": -5.59}, "above_the_valence_band_eV": {"HSE06": 1.55, "screened hybrid": 1.93, "r²SCAN+rVV10": 1.12, "rev-vdW-DF2": 0.66, "r²SCAN+rVV10 with spin–orbit coupling": 1.05}, "below_the_conduction_band_eV": {"HSE06": 0.63, "screened hybrid": 1.13, "r²SCAN+rVV10": 0.51, "rev-vdW-DF2": 0.56, "r²SCAN+rVV10 with spin–orbit coupling": 0.51}, "notes_on_the_results": {"caution": ["At the charge +1, r²SCAN+rVV10 has another shape or spin than HSE06, and rev-vdW-DF2 starts from that."]}}, {"transition": "(0/-1)", "from_the_vacuum_eV": {"HSE06": -5.08, "screened hybrid": -5.09, "r²SCAN+rVV10": -5.11, "rev-vdW-DF2": -5.32, "r²SCAN+rVV10 with spin–orbit coupling": -5.11}, "above_the_valence_band_eV": {"HSE06": 1.98, "screened hybrid": 2.41, "r²SCAN+rVV10": 1.59, "rev-vdW-DF2": 1.2, "r²SCAN+rVV10 with spin–orbit coupling": 1.53}, "below_the_conduction_band_eV": {"HSE06": 0.2, "screened hybrid": 0.65, "r²SCAN+rVV10": 0.03, "rev-vdW-DF2": 0.03, "r²SCAN+rVV10 with spin–orbit coupling": 0.03}}], "agreement_of_the_methods": "HSE06, r²SCAN+rVV10 and rev-vdW-DF2 agree on the sign of the formation energy from the elements, and span 0.46 eV, or 8% of the largest. HSE06, screened hybrid, r²SCAN+rVV10 and rev-vdW-DF2 agree on its charge at mid-gap, though a level lies close to there. From the vacuum, the 4 functionals' (+2/+1) levels span 0.18 eV, or 8% of HSE06's gap. From the vacuum, the 4 functionals' (+1/0) levels span 0.36 eV, or 16% of HSE06's gap. From the vacuum, the 4 functionals' (0/-1) levels span 0.24 eV, or 11% of HSE06's gap.", "states": [{"charge": 2, "method": "HSE06", "net_spin_μB": 3, "structure": "One Hf lies 1.25 Å along the normal and 0.47 Å sideways from a site of Hf, with 4 S at 2.44 (×2), 2.46 and 2.48 Å, 1 Nb at 2.79 Å and 4 Hf at 3.52, 3.56, 3.91 and 4.05 Å. From it, that site's other neighbours are 1 S at 4.02 Å. One Nb lies 1.04 Å from the sheet's middle plane, in a hollow, with 4 S at 2.45, 2.51, 2.60 and 2.77 Å and 4 Hf at 2.79, 3.08, 3.16 and 3.98 Å. A site of S is empty, and around it Hf–Hf is 3.85 Å, against 3.65 Å in the perfect sheet. Those two sites are 2.54 Å apart. The sheet bends by 0.5 Å across the cell.", "largest_moments_μB": ["Nb 1.63", "Hf 0.29", "Hf 0.22", "S 0.13", "Hf 0.10", "S 0.10", "Hf 0.06"], "Bader_charges_e": ["Hf +1.94", "Nb +0.84"], "one_electron_levels_in_the_gap_eV": {"HSE06": ["0.33: up, filled, 48% on Nb, 27% on Hf, 25% on S", "0.57: up, filled, 43% on S, 31% on Nb, 26% on Hf", "0.81: up, filled, 43% on Nb, 35% on S, 22% on Hf", "1.03: up, filled, 54% on Nb, 28% on S, 18% on Hf", "0.84: down, filled, 42% on Nb, 35% on Hf, 22% on S", "2.14: down, empty, 52% on Hf, 35% on S, 13% on Nb"], "r²SCAN+rVV10 with spin–orbit coupling": ["0.21: filled", "0.37: filled", "0.63: filled", "0.67: filled", "0.88: filled", "1.49: empty"]}, "charge_correction_eV": 2.02, "nearest_atoms": ["Hf -0.49 0.88 -1.58", "Nb -0.27 -0.65 0.75", "S -0.41 1.94 0.66", "S 1.69 1.74 -2.24", "S -2.79 1.61 -1.94", "S -2.61 -0.71 1.44", "S -0.55 -1.58 -1.57", "S -0.37 -3.38 1.21", "Hf 1.43 -2.88 -0.53", "Hf 3.28 0.50 -0.62", "Hf -2.50 -2.72 -0.09", "S 3.04 2.35 1.04", "Hf 1.40 3.60 -0.40", "S 4.79 -0.61 1.05", "S 3.09 -3.67 1.12", "Hf -2.45 3.55 -0.26", "S -0.57 4.58 -1.66", "Hf -4.25 0.39 -0.14", "S 3.17 -1.71 -1.86"], "next_states_found": [{"higher_by_eV": {"HSE06": 0.04}, "net_spin_μB": 3, "structure": "One Nb lies 0.72 Å outwards and 1.37 Å sideways from a site of S, with 2 S at 2.48 Å and 3 Hf at 3.08 (×2) and 3.67 Å. From it, that site's other neighbours are 1 Hf at 4.28 Å. The sheet bends by 0.4 Å across the cell."}, {"higher_by_eV": {"HSE06": 0.04}, "net_spin_μB": 1, "structure": "One Hf lies 1.16 Å along the normal and 0.45 Å sideways from a site of Hf, with 4 S at 2.43 (×2) and 2.45 (×2) Å, 1 Nb at 2.83 Å and 4 Hf at 3.51, 3.57, 3.89 and 4.03 Å. From it, that site's other neighbours are 1 S at 3.82 Å. One Nb lies 1.14 Å from the sheet's middle plane, with 4 S at 2.39, 2.54, 2.67 and 2.69 Å and 3 Hf at 2.83, 3.06 and 3.08 Å. A site of S is empty, and around it Hf–Hf is 3.88 Å, against 3.65 Å in the perfect sheet. Those two sites are 2.55 Å apart. The sheet bends by 0.4 Å across the cell."}]}, {"charge": 1, "method": "HSE06", "net_spin_μB": 0, "structure": "One Nb lies 0.01 Å beyond the sheet's outer plane of atoms, with 3 S at 2.45 (×2) and 2.59 Å and 4 Hf at 2.87 (×2), 3.00 and 3.81 Å. A site of S is empty, and around it Hf–Hf is 3.69 (×2) and 4.26 Å, against 3.65 Å in the perfect sheet. The sheet bends by 0.2 Å across the cell.", "Bader_charges_e": ["Nb +0.56"], "one_electron_levels_in_the_gap_eV": {"HSE06": ["0.53: up, filled, 47% on Nb, 28% on Hf, 25% on S", "0.83: up, filled, 37% on S, 33% on Nb, 30% on Hf", "1.04: up, filled, 36% on Nb, 32% on Hf, 32% on S", "0.53: down, filled, 47% on Nb, 28% on Hf, 25% on S", "0.83: down, filled, 37% on S, 33% on Nb, 30% on Hf", "1.04: down, filled, 36% on Nb, 32% on Hf, 32% on S"], "r²SCAN+rVV10 with spin–orbit coupling": ["0.17: filled", "0.45: filled", "0.50: filled", "0.54: filled", "0.73: filled", "0.95: filled", "1.43: empty"]}, "charge_correction_eV": 0.57, "nearest_atoms": ["Nb 0.00 0.73 1.22", "S -1.93 2.24 1.21", "S 1.93 2.24 1.21", "S 0.00 1.32 -1.30", "Hf 0.00 -2.78 -0.26", "Hf -2.13 0.21 -0.63", "Hf 2.13 0.21 -0.63", "Hf 0.00 3.49 0.04", "S -1.79 -3.74 1.25", "S 1.79 -3.74 1.25", "S -3.57 -0.71 1.15", "S 3.57 -0.71 1.15", "S 1.89 -1.93 -1.79", "S -1.89 -1.93 -1.79"], "next_states_found": [{"higher_by_eV": {"HSE06": 0.03}, "net_spin_μB": 2, "structure": "One Nb lies 0.54 Å outwards and 1.34 Å sideways from a site of S, with 2 S at 2.46 Å and 3 Hf at 2.92 (×2) and 3.53 Å. From it, that site's other neighbours are 1 Hf at 4.07 Å. The sheet bends by 0.4 Å across the cell."}, {"higher_by_eV": {"HSE06": 0.06}, "net_spin_μB": 2, "structure": "One Hf lies 1.22 Å along the normal and 0.40 Å sideways from a site of Hf, with 4 S at 2.43, 2.47 (×2) and 2.49 Å, 1 Nb at 2.74 Å and 5 Hf at 3.52, 3.63, 3.67, 4.09 and 4.11 Å. From it, that site's other neighbours are 1 S at 3.99 Å. One Nb lies 1.05 Å from the sheet's middle plane, in a hollow, with 4 S at 2.48, 2.59, 2.64 and 2.74 Å and 4 Hf at 2.74, 2.97, 3.17 and 3.71 Å. A site of S is empty, and around it Hf–Hf is 3.57 Å, against 3.65 Å in the perfect sheet. Those two sites are 2.54 Å apart. The sheet bends by 0.4 Å across the cell."}]}, {"charge": 0, "method": "HSE06", "net_spin_μB": 1, "structure": "One Nb lies 0.52 Å beyond the sheet's outer plane of atoms, bridging two atoms, with 2 S at 2.43 Å and 3 Hf at 2.83 (×2) and 3.32 Å. A site of S is empty, and around it Hf–Hf is 3.40 and 3.69 (×2) Å, against 3.65 Å in the perfect sheet. The sheet bends by 0.3 Å across the cell.", "largest_moments_μB": ["Nb 0.74"], "Bader_charges_e": ["Nb +0.36"], "one_electron_levels_in_the_gap_eV": {"HSE06": ["0.32: up, filled, 39% on Nb, 32% on Hf, 29% on S", "0.71: up, filled, 50% on Nb, 27% on Hf, 22% on S", "0.88: up, filled, 43% on Nb, 30% on S, 26% on Hf", "0.98: up, filled, 40% on Nb, 36% on S, 24% on Hf", "0.50: down, filled, 37% on Hf, 34% on Nb, 28% on S", "0.99: down, filled, 47% on Nb, 32% on Hf, 21% on S", "1.19: down, filled, 36% on Hf, 34% on S, 30% on Nb", "2.08: down, empty, 50% on Hf, 40% on S, 10% on Nb"], "r²SCAN+rVV10 with spin–orbit coupling": ["0.22: filled", "0.35: filled", "0.59: filled", "0.65: filled", "0.82 (×2): filled", "0.94: filled", "1.47: empty"]}, "nearest_atoms": ["Nb 0.00 0.71 1.66", "S -1.78 2.31 1.20", "S 1.78 2.31 1.20", "Hf 0.00 -2.88 -0.29", "Hf -1.70 0.39 -0.57", "Hf 1.70 0.39 -0.57", "Hf 0.00 3.39 -0.30", "S 3.45 -0.64 1.15", "S -3.45 -0.64 1.15", "S 1.76 -3.75 1.29", "S -1.76 -3.75 1.29", "S 1.81 -1.85 -1.72", "S -1.81 -1.85 -1.72", "S 0.00 1.54 -2.08"], "next_states_found": [{"higher_by_eV": {"HSE06": 0.23}, "net_spin_μB": 1, "structure": "One Nb lies 1.40 Å from the sheet's middle plane, in a hollow, with 3 S at 2.46 (×2) and 2.60 Å and 4 Hf at 2.83 (×2), 3.01 and 3.65 Å. A site of S is empty, and around it Hf–Hf is 3.67 (×2) and 4.29 Å, against 3.65 Å in the perfect sheet. The sheet bends by 0.2 Å across the cell."}]}, {"charge": -1, "method": "HSE06", "net_spin_μB": 0, "structure": "One Nb lies 0.54 Å beyond the sheet's outer plane of atoms, bridging two atoms, with 2 S at 2.40 Å and 3 Hf at 2.81 (×2) and 3.14 Å. A site of S is empty, and around it Hf–Hf is 3.36 and 3.65 (×2) Å, against 3.65 Å in the perfect sheet. The sheet bends by 0.2 Å across the cell.", "Bader_charges_e": ["Nb +0.30"], "one_electron_levels_in_the_gap_eV": {"HSE06": ["0.51: filled, 36% on Hf, 36% on Nb, 28% on S", "0.94: filled, 47% on Nb, 32% on Hf, 22% on S", "1.01: filled, 36% on Hf, 33% on S, 31% on Nb", "1.32: filled, 34% on Hf, 34% on Nb, 33% on S"], "r²SCAN+rVV10 with spin–orbit coupling": ["0.36 (×2): filled", "0.78 (×4): filled", "1.09 (×2): filled"]}, "charge_correction_eV": 0.37, "nearest_atoms": ["Nb 0.67 -0.39 1.73", "S 1.02 -2.72 1.25", "S 2.86 0.48 1.25", "Hf -2.51 1.45 -0.25", "Hf -0.55 -1.62 -0.47", "Hf 1.13 1.29 -0.47", "Hf 2.86 -1.65 -0.13", "S 1.12 3.37 1.20", "S -2.35 -2.65 1.20", "S -4.20 0.39 1.32", "S -2.43 3.44 1.32", "S 1.29 -0.74 -1.98", "S -0.74 2.53 -1.68", "S -2.57 -0.62 -1.68"]}], "lowest_neutral_shapes_of_the_search": [{"method": "r²SCAN+rVV10, roughly, in the small cell", "above_the_lowest_eV": 0.0, "net_spin_μB": 1, "structure": "One Nb lies 0.59 Å beyond the sheet's outer plane of atoms, bridging two atoms, with 2 S at 2.43 Å and 3 Hf at 2.84 (×2) and 3.25 Å. A site of S is empty, and around it Hf–Hf is 3.40 and 3.74 (×2) Å, against 3.63 Å in the perfect sheet."}, {"method": "r²SCAN+rVV10, roughly, in the small cell", "above_the_lowest_eV": 0.26, "net_spin_μB": 1, "structure": "One Nb lies 1.43 Å from the sheet's middle plane, in a hollow, with 3 S at 2.46 (×2) and 2.61 Å and 4 Hf at 2.81 (×2), 3.04 and 3.69 Å. A site of S is empty, and around it Hf–Hf is 3.62, 3.69 and 4.25 Å, against 3.63 Å in the perfect sheet."}, {"method": "r²SCAN+rVV10, roughly, in the small cell", "above_the_lowest_eV": 0.28, "net_spin_μB": 1, "structure": "One Hf lies 1.11 Å along the normal and 0.35 Å sideways from a site of Hf, with 4 S at 2.42, 2.46 (×2) and 2.50 Å, 1 Nb at 2.74 Å and 5 Hf at 3.54, 3.60, 3.64, 3.98 and 4.01 Å. From it, that site's other neighbours are 1 S at 3.91 Å. One Nb lies 1.09 Å from the sheet's middle plane, in a hollow, with 4 S at 2.48, 2.60, 2.67 and 2.82 Å and 4 Hf at 2.74, 2.86, 3.00 and 3.70 Å. A site of S is empty, and around it Hf–Hf is 3.52 Å, against 3.63 Å in the perfect sheet. Those two sites are 2.54 Å apart. The sheet bends by 0.1 Å across the cell."}, {"method": "r²SCAN+rVV10, roughly, in the small cell", "above_the_lowest_eV": 0.38, "net_spin_μB": 3, "structure": "One Nb lies 0.01 Å beyond the sheet's outer plane of atoms, in a hollow, with 3 S at 2.44 (×2) and 2.58 Å and 4 Hf at 2.83, 2.85, 3.01 and 3.97 Å. A site of S is empty, and around it Hf–Hf is 3.89 (×2) and 4.37 Å, against 3.63 Å in the perfect sheet."}], "run_times": ["r²SCAN+rVV10 single point in our DFT code (36 atoms): 14 s on 4 vCPUs (AMD EPYC).", "r²SCAN+rVV10 rough relaxations of the search, up to eight in turn, in our DFT code, 22 runs (36 atoms): 73 to 4,511 s each on 4 vCPUs (AMD EPYC 9755).", "relaxations with a learned potential, and not DFT (36 atoms): 8 s on one shared H100.", "r²SCAN+rVV10 single point in our DFT code, 6 runs (108 atoms): 43 to 247 s each on 16 vCPUs (AMD EPYC, AMD EPYC 9755).", "r²SCAN+rVV10 relaxation in our DFT code, 23 runs (108 atoms): 155 to 1,543 s each on 16 vCPUs (AMD EPYC 9755).", "HSE06 single point in our DFT code (108 atoms): 17 s on one H200.", "HSE06 relaxation in our DFT code, 18 runs (108 atoms): 15 to 44 s each on one H100.", "HSE06 search for a lower electronic state in our DFT code, 6 runs (108 atoms): 38 to 77 s each on one H100.", "r²SCAN+rVV10 search for a lower electronic state in our DFT code, 6 runs (108 atoms): 517 to 1,219 s each on 16 vCPUs (AMD EPYC 9755).", "screened hybrid single point in our DFT code (108 atoms): 38 s on one H200.", "screened hybrid single point with a search for a lower electronic state in our DFT code, 4 runs (108 atoms): 52 to 116 s each on one H100.", "rev-vdW-DF2 single point in our DFT code (108 atoms): 30 s on 16 vCPUs (AMD EPYC).", "rev-vdW-DF2 relaxation with a search for a lower electronic state in our DFT code, 4 runs (108 atoms): 170 to 525 s each on 16 vCPUs (AMD EPYC 9755).", "r²SCAN+rVV10 spin–orbit single point in our DFT code (108 atoms): 22 s on one H100.", "r²SCAN+rVV10 spin–orbit single point with a search for a lower electronic state in our DFT code, 4 runs (108 atoms): 21 to 66 s each on one H100."]}